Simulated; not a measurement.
{"formula": "SrZn2As2", "space_group": "P-3m1", "property": "point defect", "of": {"defect": "As on Zn's site"}, "method": {"name": "r²SCAN supercell at one k-point, searched from several starting structures in PBEsol, corrected for its size, and set against HSE06's band edges", "program": "VASP 6.6.1, with our DFT code for the band edges and the permittivity, and pydefect 0.10.1 for the correction", "known_error": "This sort of defect wasn't checked systematically, but donors' levels deeper than 0.1 eV were 0.4 eV from measured ones on average, and anion vacancies' 0.6 eV; formation energies were 0.5 eV off for Schottky and Frenkel pairs, nearly all in halides, and a like calculation of neutral oxygen vacancies was 0.8 eV off."}, "notes": ["Charges from +3 to −3 were calculated, in a supercell of 50 atoms whose images lie 10.3 Å apart. There, at one mean-value k-point, away from Γ, VASP relaxed 27 defect structures with PBEsol, and then, with r²SCAN, the best at each charge that the defect held. A relaxation stops, often at its first step in the second functional, once it is predicted to gain under 4 meV more in the first or 8 meV in the second, and that gain is counted. One that runs out of steps may have up to 50 meV left. The size correction (after Kumagai and Oba) uses a static permittivity of 17 to 20 by axis.", "Only the nearest neighbours are listed, so longer bonds may be left out."], "caution": "Some of these results are doubtful; see the notes after them.", "values": {"host_band_gap_eV": 1.14, "stable_charges": [1, -1], "further_charges_may_be_stable": true, "transition_levels": [{"charges": "+1/-1", "above_valence_band_eV": 0.61, "below_conduction_band_eV": 0.54}], "formation_energy_with_fermi_level_at_valence_band_top_eV": {"+2": 1.62, "+1": 1.27, "0": 1.88, "-1": 2.49, "-2": 3.97, "-3": 5.39}, "formation_energy_with_fermi_level_in_mid_gap_eV": 1.84, "growth_for_these_energies": {"favours_the_defect": "most", "chemical_potentials_from_elements_at_0_K_eV": {"As": -0.04, "Zn": -0.59}, "in_equilibrium_with": ["solid SrAs₃ from the Materials Project", "solid ZnAs₂ from the Materials Project"]}, "opposite_growth": {"chemical_potentials_from_elements_at_0_K_eV": {"As": -1.05, "Zn": -0.1}, "in_equilibrium_with": ["solid Sr₄Zn₅₁ from the Materials Project", "solid Sr₂ZnAs₂ (structure by analogy)"], "adds_to_formation_energy_eV": 1.51}, "capture_of_a_carrier": {"charge_before": -1, "captures": "hole", "zero_phonon_line_eV": 0.6, "relaxation_energy_eV": 0.4, "mean_phonon_energy_meV": 11, "huang_rhys_factor": 35.3, "classical_barrier_to_nonradiative_capture_eV": 0.03, "emission_peak_if_radiative_eV": null, "emission_width_at_300_K_eV": null}}, "structure": {"cell": {"a": 4.214, "c": 7.271}, "sites": [["Sr", "1a", 0, 0, 0], ["Zn", "2d", "1/3", "2/3", 0.3713], ["As", "2d", "1/3", "2/3", 0.7278]], "relaxed_in": "r²SCAN", "starting_structure": "a calculated one from the Materials Project"}, "ground_state": {"method": "r²SCAN", "program": "our DFT code", "energy_above_hull_meV_per_atom": 0, "magnetic_order": "none"}, "notes_on_the_results": {"notes": ["Aligned by the mean electrostatic potential, HSE06's valence-band top lies 0.19 eV below r²SCAN's, and its conduction-band bottom 0.24 eV above r²SCAN's, whose gap is 0.71 eV with the supercell's settings. Unless it is said below, a deep level stays put while those edges move, so its depth changes by that edge's shift.", "The level (+1/−1) takes more than one electron at once, but there the charge 0 lies 0.00 eV higher, so near that a negative U isn't shown.", "At a charge of +1, it has 4 As at 2.58 to 2.64 Å and 3 Zn at 3.14 Å, where Zn had 4 As at 2.54 to 2.59 Å and 3 Zn at 3.07 Å. At a charge of −1, it has 3 As at 2.63 to 2.66 Å and 3 Sr at 3.09 to 3.13 Å, where Zn had 4 As at 2.54 to 2.59 Å and 3 Zn at 3.07 Å (of which 3 Zn are now 3.46 to 3.49 Å away and 1 As is now 3.37 Å away), and lies 0.7 Å off the site.", "At a charge of −3 it or the atoms near it can rearrange, but the best such structure that was found misses being stable by 0.62 eV where it comes nearest: it has 1 As at 2.39 Å and 1 Zn at 2.46 Å, where Zn had 4 As at 2.54 to 2.59 Å and 3 Zn at 3.07 Å (of which 2 Zn are now 3.51 to 3.72 Å away and 3 As are now 3.01 to 3.49 Å away), and lies 1.0 Å off the site, and one As atom has moved 0.8 Å away from the defect's site.", "At a charge of −1 the defect can capture a hole from the valence-band top, which frees 0.60 eV. The atoms then move, by 3.2 amu^½ Å in mass-weighted distance, and give 0.40 eV to phonons, so the emission peaks at 0.21 eV. Of that relaxation, 0.07 eV is the correction for the cell's size, mostly for the ions' polarisation beyond it. The motion and its forces are only those within the cell. By the forces that set off that motion, the phonons' mean energy is 11 meV, and so the Huang–Rhys factor is 35. That makes the band 0.16 eV wide at half its height in the cold, and 0.34 eV at 300 K. The two states' parabolas cross 0.03 eV up, which is the classical barrier to capture without light. Any error in HSE06's gap passes into these energies. This capture is at the level (0/−1), 0.60 eV above the valence-band top and 0.54 eV below the conduction-band bottom. That isn't among the levels above, since the state at a charge of 0 misses being stable by 0.00 eV where it comes nearest. In that state, with one unpaired electron and 40% of the atoms' spin on one As, it has 4 As at 2.61 to 3.02 Å, where Zn had 4 As at 2.54 to 2.59 Å and 3 Zn at 3.07 Å (of which 3 Zn are now 3.33 Å away), and lies 0.4 Å off the site. Stiff modes rule the phonons' mean energy, so the Huang–Rhys factor is a lower bound. By these energies so much of what the capture frees goes to phonons that it would hardly give light, so its peak and width are only for information. In our tests in GaN, this method's emission peaks were 0.15 to 0.9 eV too low.", "These numbers aren't settled, and are only for information. With the Fermi level at the valence-band top, the formation energy came out at 2.21 eV at a charge of +3.", "The remaining notes are on the crystal's structure and ground state.", "Learned potentials relaxed some other structures of this formula and put them higher, and DFT didn't calculate them, so one may still be lower.", "At its size, the gap in r²SCAN is typically 20 to 40% too narrow, by our tests, and can be under half the real one."]}, "run_times": {"this_property": ["Our DFT code, r²SCAN single point (5 atoms, 144 k-points): 5 s on 4 vCPUs (Intel Xeon 6975P-C).", "Our DFT code, HSE06 single point with band energies (5 atoms, 196 k-points, bands at 2 k-points): 94 s on 16 vCPUs (AMD EPYC 7R43).", "Our DFT code, r²SCAN single point with band energies (5 atoms, 196 k-points, bands at 4 k-points): 3 s on 4 vCPUs (Intel Xeon 6975P-C).", "Our DFT code, r²SCAN DFPT Γ-point phonons, permittivity and Born charges with their ground state (5 atoms, 375 k-points, further k-points of its own for the field's response): 43 s on 16 vCPUs (AMD EPYC).", "pydefect, finite-size charge corrections, 35 runs: 2 to 5 s each on 4 vCPUs, summing to 1.7 min.", "Its runs, timed or not, include those on the perfect crystal, and any on an element, but not those behind its hull of competing phases."]}}